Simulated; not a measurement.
{"title": "Rh dissolved in OsAl", "series": ["Guests in OsAl, on the Al site", "Guests in OsAl, on the Os site", "Rh in intermetallic compounds, on a host atom's site"], "method": "Plane-wave PAW DFT in our DFT code, in a neutral periodic cell of the ideal crystal, of fixed size, at 0 K, with no zero-point energy or spin–orbit coupling. The learned potential PET-MAD-S 1.6 proposed starting structures, and gives none of the values. r²SCAN relaxed them with quicker settings: a 2×2×2 k-mesh, a smearing of 0.2 eV, coarser grids, larger cores for a host's late metals, and plane waves that fade out around 390 eV. r²SCAN's energies are single points at those structures, on a 5×5×5 mesh (interpolated from a coarser one) with that cutoff at 570 eV and a search for lower electronic and magnetic states, and are extrapolated from a smearing of 0.1 eV to none. PBEsol, RPBE and optB86b-vdW gave single points on the coarse mesh, with spin only where r²SCAN has moments and with those structures stretched to each one's own lattice, and take r²SCAN's correction for the mesh.", "definitions": "A solution energy is that of putting one guest atom in the crystal, and is positive where that costs energy. The guest comes from face-centred cubic Rh. A removed host atom goes to a reservoir at either of two limits. Each is where the host meets that pure element (hexagonal close-packed Os; face-centred cubic Al) or, if that comes first, where the other element's vacancies cost nothing. Each method has its own limits, which are named as in r²SCAN. These are outer bounds, which ignore antisites, the host's other compounds and any that the guest would form. A relaxation volume is by how much the defect would swell a free crystal, from the cell's pressure. The strain energy is roughly what that swelling would take off the solution energy, and hasn't been taken off. A route's highest saddle includes the making of any vacancy, and so is its activation energy in equilibrium, along its easiest direction. Routes and sites that aren't listed aren't compared, and may be lower.", "known_errors": "These solution energies haven't been checked against measurements. In compounds, activation energies were on average 51% off the measured ones, and 9 of 10 were too high. That misses our mark for the values. In tests, a final mesh 1.6 times as dense moved 9 solution energies by 0.03 eV on average (0.9% of their size, and 0.06 eV at most). Cells of twice the size moved 15 solution energies by 0.05 eV on average (1.4% of their size, and 0.19 eV at most). VASP in our DFT code's place moved 9 solution energies by 0.01 eV on average (0.3% of their size, and 0.03 eV at most).", "doubts": ["Some of these results are doubtful; see the notes after them."], "host": {"name": "OsAl", "structure": "CsCl type", "space_group": "Pm-3m (221)", "r²SCAN lattice constants, Å": [2.998, 2.998, 2.998], "r²SCAN bulk modulus, GPa": 253, "supercell": "108 sites, at least 12.72 Å from their images", "formation energy, eV per atom": {"r²SCAN": -0.44, "PBEsol": -0.35, "RPBE": -0.36, "optB86b-vdW": -0.37}, "r²SCAN mean Bader charges, e": {"Os": -2.29, "Al": 2.29}, "r²SCAN chemical potentials, in eV from the pure elements'": {"Os-rich": {"Os": 0.0, "Al": -0.89}, "Al-rich": {"Os": -0.89, "Al": 0.0}}}, "sites": {"on the Os site": {"solution energy, eV": {"against pure Os": {"r²SCAN": -1.45, "PBEsol": -1.44, "RPBE": -1.38, "optB86b-vdW": -1.38}, "Os-rich": {"r²SCAN": -1.45, "PBEsol": -1.44, "RPBE": -1.38, "optB86b-vdW": -1.38}, "Al-rich": {"r²SCAN": -2.34, "PBEsol": -2.15, "RPBE": -2.11, "optB86b-vdW": -2.12}}, "agreement": "r²SCAN, PBEsol, RPBE and optB86b-vdW put its value against pure Os from -1.45 to -1.38 eV, a spread of 5% of r²SCAN's value.", "in r²SCAN": {"guest's nearest atoms' distances, Å": {"Al": [2.6, 2.6, 2.6, 2.6, 2.6, 2.6, 2.6, 2.6], "Os": [3.0, 3.0, 3.01, 3.01, 3.01, 3.01]}, "guest's Bader charge, e": -1.75, "guest's Bader volume, Å³": 20.2, "guest's moment, μB": 0.0, "relaxation volume, Å³": -0.4, "those distances in the perfect crystal, Å": {"Al": [2.6, 2.6, 2.6, 2.6, 2.6, 2.6, 2.6, 2.6], "Os": [3.0, 3.0, 3.0, 3.0, 3.0, 3.0]}, "guest's distance from the site, Å": 0.0, "largest move of a host atom, Å": 0.01, "strain energy of the fixed cell, eV": 0.0, "atoms around the guest (x y z from it, Å)": "Al 1.50 1.50 1.49; Al -1.50 -1.50 1.50; Al -1.50 -1.50 -1.50; Al 1.50 1.50 -1.50; Al 1.50 -1.50 1.50; Al -1.50 1.50 -1.50; Al -1.50 1.50 1.50; Al 1.50 -1.50 -1.50; Os 0.00 0.00 -3.00; Os 0.00 0.00 3.00; Os -3.01 0.00 0.00; Os 0.00 3.01 0.00; Os 0.00 -3.01 0.00; Os 3.01 0.00 0.00"}}, "on the Al site": {"solution energy, eV": {"against pure Al": {"r²SCAN": 2.08, "PBEsol": 1.91, "RPBE": 1.86, "optB86b-vdW": 1.91}, "Os-rich": {"r²SCAN": 1.19, "PBEsol": 1.2, "RPBE": 1.13, "optB86b-vdW": 1.18}, "Al-rich": {"r²SCAN": 2.08, "PBEsol": 1.91, "RPBE": 1.86, "optB86b-vdW": 1.91}}, "agreement": "r²SCAN, PBEsol, RPBE and optB86b-vdW put its value against pure Al from 1.86 to 2.08 eV, a spread of 11% of r²SCAN's value.", "in r²SCAN": {"guest's nearest atoms' distances, Å": {"Os": [2.62, 2.62, 2.62, 2.62, 2.62, 2.62, 2.62, 2.62], "Al": [2.98, 2.98, 2.99, 3.0, 3.0, 3.0]}, "guest's Bader charge, e": -0.13, "guest's Bader volume, Å³": 13.3, "guest's moment, μB": 0.0, "relaxation volume, Å³": 1.9, "those distances in the perfect crystal, Å": {"Os": [2.6, 2.6, 2.6, 2.6, 2.6, 2.6, 2.6, 2.6], "Al": [3.0, 3.0, 3.0, 3.0, 3.0, 3.0]}, "guest's distance from the site, Å": 0.0, "largest move of a host atom, Å": 0.03, "strain energy of the fixed cell, eV": 0.0, "atoms around the guest (x y z from it, Å)": "Os 1.51 -1.51 1.51; Os -1.51 -1.51 -1.51; Os -1.51 1.51 1.51; Os 1.51 1.51 -1.51; Os -1.51 -1.51 1.51; Os 1.51 -1.51 -1.51; Os -1.51 1.51 -1.51; Os 1.51 1.51 1.51; Al 0.00 0.00 2.98; Al 0.00 0.00 -2.98; Al 0.00 -2.99 0.00; Al -3.00 0.00 0.00; Al 3.00 0.00 0.00; Al 0.00 3.00 0.00"}}}, "compared": {"Os-rich": {"lowest of these sites": {"r²SCAN": "Os site", "PBEsol": "Os site", "RPBE": "Os site", "optB86b-vdW": "Os site"}, "each route's highest saddle over the guest on its lowest site, eV": {"by Os vacancies": {"r²SCAN": 4.3, "PBEsol": 4.38, "RPBE": 3.97, "optB86b-vdW": 4.15}, "by Al vacancies": {"r²SCAN": 8.63, "PBEsol": 8.59, "RPBE": 7.93, "optB86b-vdW": 8.18}}, "lowest of these routes": {"r²SCAN": "by Os vacancies", "PBEsol": "by Os vacancies", "RPBE": "by Os vacancies", "optB86b-vdW": "by Os vacancies"}}, "Al-rich": {"lowest of these sites": {"r²SCAN": "Os site", "PBEsol": "Os site", "RPBE": "Os site", "optB86b-vdW": "Os site"}, "each route's highest saddle over the guest on its lowest site, eV": {"by Os vacancies": {"r²SCAN": 3.42, "PBEsol": 3.67, "RPBE": 3.24, "optB86b-vdW": 3.41}, "by Al vacancies": {"r²SCAN": 11.28, "PBEsol": 10.7, "RPBE": 10.1, "optB86b-vdW": 10.39}}, "lowest of these routes": {"r²SCAN": "by Os vacancies", "PBEsol": "by Os vacancies", "RPBE": "by Os vacancies", "optB86b-vdW": "by Os vacancies"}}}, "notes_on_the_results": {"doubts": ["The route by Al vacancies has doubts, which its own record lists."]}, "run_times": ["r²SCAN relaxation of the perfect supercell, in our DFT code (108 atoms): 31 s on 16 vCPUs (AMD EPYC).", "r²SCAN single points at the full cutoff, on the fine mesh with a search for lower electronic states, and on the coarse mesh, in our DFT code, 3 runs (108 atoms): 37 to 57 s each on one H100.", "single points in PBEsol, RPBE, optB86b-vdW, in our DFT code, 3 runs (108 atoms): 10 to 16 s each on one H100.", "relaxations of a reference crystal or molecule in each functional, in our DFT code, 8 runs (1 to 2 atoms): 6 to 71 s each on 8 vCPUs (AMD EPYC, Intel Xeon).", "a search for single sites' forms with the learned potential PET-MAD-S 1.6, which only proposes structures, 2 runs (108 atoms): 64 to 121 s each on 4 vCPUs (AMD EPYC).", "r²SCAN relaxations of one site, in our DFT code, 2 runs (108 atoms): 157 to 162 s each on 8 vCPUs (AMD EPYC 9755)."]}